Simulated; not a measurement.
{"title": "Diffusion of Al through RhSi, by Si vacancies", "series": ["Al in silicides, on a non-metal's site", "Guests in RhSi, on the Si site"], "method": "Plane-wave PAW DFT in our DFT code, in a neutral periodic cell of the ideal crystal, of fixed size, at 0 K, with no zero-point energy or spin–orbit coupling. The learned potential PET-OMat-S 1.0 proposed starting structures, and gives none of the values. r²SCAN relaxed them with quicker settings: a 2×2×2 k-mesh, a smearing of 0.2 eV, coarser grids, larger cores for a host's late metals, and plane waves that fade out around 390 eV. r²SCAN's energies are single points at those structures, on a 6×6×5 mesh (interpolated from a coarser one) with that cutoff at 450 eV and a search for lower electronic and magnetic states, and are extrapolated from a smearing of 0.1 eV to none. PBEsol, RPBE and optB86b-vdW gave single points on the coarse mesh, with spin only where r²SCAN has moments and with those structures stretched to each one's own lattice, and take r²SCAN's correction for the mesh.", "search": "The potential found 25 forms and tried 87 paths between them. r²SCAN then made 18 relaxations, screened the saddles that could matter by single points, and made 9 climbing-image elastic bands, from bent starts. No saddle's vibrations were calculated. The search allows one vacancy, within 4.9 Å of the guest, and at most one host atom on a wrong site, so it leaves out clusters of vacancies. This is diffusion through the perfect lattice, while in a real film grain boundaries are often much faster.", "definitions": "The migration barrier is the highest saddle of the lowest path found on which the guest can travel without end, over the defect's lowest form. The pair has to travel as a whole, so the vacancy must also get round the guest, or leave it and come back. A binding energy is positive where the two attract. The activation energies are the highest saddle over the lone guest on its site, with and without the cost of making the vacancy, and hold at low temperature while few guests are paired. But where a vacancy costs less than the binding energy, most guests on these sites are paired in equilibrium, so the one with equilibrium vacancies counts from the pair, and equals the migration barrier. Clusters aren't allowed for. A guest that prefers another sort of site has to pay that difference too. A removed host atom goes to a reservoir at either of two limits. Each is where the host meets that pure element (face-centred cubic Rh; diamond-cubic Si) or, if that comes first, where the other element's vacancies cost nothing. Each method has its own limits, which are named as in r²SCAN. These are outer bounds, which ignore antisites, the host's other compounds and any that the guest would form. A relaxation volume is by how much the defect would swell the crystal at a fixed shape (which the bulk modulus also assumes), and directions are on the conventional cell's three axes.", "known_errors": "Against measurements, the main method's activation energies with equilibrium vacancies, taken at a pure element's chemical potential or midway between the two and not at these records' narrower limits, were 51% off on average (2.25 eV, and at worst 101% too high, for Mo in MoSi₂) for 10 cases in TiC, ZrC, NbC, NiAl, MoSi₂, TiSi₂, CoSi₂ and TiN, and 9 were too high. That misses our mark for the values. The other functionals erred alike. The cell's size and the search's limits explain a part. The rest, which wasn't tested, is probably that real samples are off stoichiometry, and diffuse by clusters of defects or along boundaries. So diffusion in a real film may be many decades faster. The barrier wasn't checked apart from the other terms. In tests, a final mesh 1.6 times as dense moved 9 barriers by 0.01 eV on average (0.4% of their size, and 0.03 eV at most), and 21 vacancies' formation energies by 0.03 eV on average (1.4% of their size, and 0.13 eV at most). Cells of twice the size moved 14 barriers by 0.09 eV on average (3.0% of their size, and 0.39 eV at most), and 12 vacancies' formation energies by 0.07 eV on average (2.3% of their size, and 0.29 eV at most). VASP in our DFT code's place moved 7 barriers by 0.01 eV on average (0.3% of their size, and 0.02 eV at most), and 4 vacancies' formation energies by 0.01 eV on average (0.3% of their size, and 0.02 eV at most). The search can miss a lower path or form. Of 53 routes that a test searched again, twice as hard and with other potentials, 4 ended with a saddle or a resting form over 0.1 eV lower, and 2 with one that much higher, by up to 23% of the barrier. Binding energies are less sure in proportion. The denser mesh moved 7 of them by 0.03 eV on average (9% of their size, and 0.06 eV at most), and the larger cells moved 10 by 0.04 eV (10%, and 0.14 eV at most).", "host": {"name": "RhSi", "structure": "MnP type", "space_group": "Pnma (62)", "r²SCAN lattice constants, Å": [5.545, 3.092, 6.376], "r²SCAN bulk modulus, GPa": 218, "supercell": "96 sites, at least 11.26 Å from their images", "formation energy, eV per atom": {"r²SCAN": -0.85, "PBEsol": -0.88, "RPBE": -0.79, "optB86b-vdW": -0.78}, "r²SCAN mean Bader charges, e": {"Rh": -0.81, "Si": 0.81}, "r²SCAN chemical potentials, in eV from the pure elements'": {"Rh-rich": {"Rh": 0.0, "Si": -1.69}, "Si-rich": {"Rh": -1.69, "Si": 0.0}}}, "values": {"migration barrier, eV": {"r²SCAN": 0.92, "PBEsol": 0.91, "RPBE": 0.84, "optB86b-vdW": 0.89}, "vacancy's formation energy, eV": {"against pure Si": {"r²SCAN": 3.07, "PBEsol": 3.29, "RPBE": 2.79, "optB86b-vdW": 3.06}, "Rh-rich": {"r²SCAN": 1.38, "PBEsol": 1.52, "RPBE": 1.21, "optB86b-vdW": 1.49}, "Si-rich": {"r²SCAN": 3.07, "PBEsol": 3.29, "RPBE": 2.79, "optB86b-vdW": 3.06}}, "activation energy with equilibrium vacancies, eV": {"Rh-rich": {"r²SCAN": 2.22, "PBEsol": 2.39, "RPBE": 2.0, "optB86b-vdW": 2.31}, "Si-rich": {"r²SCAN": 3.91, "PBEsol": 4.16, "RPBE": 3.58, "optB86b-vdW": 3.88}}, "binding energy of the lowest pair, eV": {"r²SCAN": 0.08, "PBEsol": 0.04, "RPBE": 0.05, "optB86b-vdW": 0.06}, "activation energy at a fixed concentration of vacancies, eV": {"r²SCAN": 0.85, "PBEsol": 0.87, "RPBE": 0.79, "optB86b-vdW": 0.83}, "r²SCAN binding energy of a pair 4.83 Å apart, partly with the quicker settings, eV": 0.0, "the path's highest hop that moves the guest": {"in which": "the guest moves 2.38 Å", "its top over the lowest pair, eV": {"r²SCAN": 0.85, "PBEsol": 0.81, "RPBE": 0.76, "optB86b-vdW": 0.81}}, "directions": "That barrier is for travel along [0 1 0] or any equivalent. A vacancy that goes further than 4.9 Å from the guest wasn't tried, and might open more directions at that barrier.", "migration barrier in all three dimensions (an upper bound), eV": {"r²SCAN": 1.77, "PBEsol": 1.91, "RPBE": 1.67, "optB86b-vdW": 1.76}, "agreement": "r²SCAN, PBEsol, RPBE and optB86b-vdW put the migration barrier from 0.84 to 0.92 eV, a spread of 9% of r²SCAN's value."}, "rates": {"about": "Each is log₁₀ of a rate in s⁻¹, as ν exp(−E/kT) with that functional's energy. ν is 7.9 THz, the frequency in a sine-shaped well of the limiting hop's r²SCAN height, length and mass. That leaves out the entropy and the number of equivalent hops, which can add two or more decades, and an error of 0.1 eV is 0.75 decades at 400 °C.", "one pair's passages over the highest saddle": {"100 °C": {"r²SCAN": 0.4, "PBEsol": 0.6, "RPBE": 1.5, "optB86b-vdW": 0.9}, "400 °C": {"r²SCAN": 6.0, "PBEsol": 6.1, "RPBE": 6.6, "optB86b-vdW": 6.3}, "800 °C": {"r²SCAN": 8.6, "PBEsol": 8.6, "RPBE": 8.9, "optB86b-vdW": 8.7}}}, "the lowest form, in r²SCAN": {"form": "The guest is on a site of Si, 0.04 Å from its centre. Empty site: Si (4.8 Å from the guest).", "guest's nearest atoms' distances, Å": {"Rh": [2.46, 2.48, 2.49, 2.49, 2.54, 2.54], "Si": [2.67, 2.67, 3.06, 3.06]}, "guest's Bader charge, e": 2.08, "guest's Bader volume, Å³": 5.2, "guest's moment, μB": 0.0, "relaxation volume, Å³": -2.4, "atoms around the guest (x y z from it, Å)": "Rh 1.80 0.00 -1.68; Rh -1.04 0.00 -2.25; Rh -1.09 -1.58 1.59; Rh -1.09 1.58 1.59; Rh 1.73 1.60 0.97; Rh 1.73 -1.60 0.97; Si -2.10 1.50 -0.68; Si -2.10 -1.50 -0.68; Si -0.02 3.06 0.03; Si -0.02 -3.06 0.03"}, "the highest saddle, in r²SCAN": {"on a hop in which": "an atom of Si moves 1.57 Å", "that atom's nearest atoms' distances, Å": {"Rh": [2.28, 2.34, 2.38, 2.41, 2.88], "Al": [2.4], "Si": [2.95]}, "guest's nearest atoms' distances, Å": {"Rh": [2.4, 2.45, 2.49, 2.52, 2.58, 2.58], "Si": [2.4, 2.9, 3.07]}, "guest's Bader charge, e": 2.06, "guest's Bader volume, Å³": 5.3, "guest's moment, μB": 0.0, "relaxation volume, Å³": 0.0, "atoms around the guest (x y z from it, Å)": "Rh 1.69 0.09 -1.70; Si -2.30 0.63 -0.29; Rh 1.63 -1.55 0.98; Rh -1.18 -1.44 1.65; Rh 1.60 1.69 0.97; Rh -1.15 0.08 -2.30; Rh -1.21 1.60 1.63; Si -0.18 -2.89 -0.02; Si -0.19 3.06 -0.02"}, "path": {"about": "Energies here are r²SCAN's with the quicker settings, over form A, which is the lowest with the final ones. These hops can be repeated without end, and each round advances the guest by 1.55 Å along [0 1 0] on average.", "forms": {"A": {"energy, eV": 0.0, "form": "The guest is on a site of Si, 0.04 Å from its centre. Empty site: Si (4.8 Å from the guest)."}, "B": {"energy, eV": 0.01, "form": "The guest is on a site of Si, 0.17 Å from its centre. Empty site: Si (2.5 Å from the guest)."}, "C": {"energy, eV": 0.74, "form": "The guest is on a site of Si, 0.19 Å from its centre. Empty or shared sites: Si (2.8 Å from the guest), Si (2.8 Å from the guest). An atom of Si (2.4 Å from the guest) lies off the sites, 2.3 Å from an atom of Rh."}}, "hops": [{"from": "B", "to": "C", "in which": "an atom of Si moves 1.57 Å", "top, eV": 0.92}, {"from": "C", "to": "B", "in which": "an atom of Si moves 1.57 Å", "top, eV": 0.92}, {"from": "B", "to": "B", "in which": "the guest moves 2.38 Å", "top, eV": 0.85}]}, "run_times": ["r²SCAN relaxation of the perfect supercell, in our DFT code (96 atoms): 36 s on 16 vCPUs (AMD EPYC).", "r²SCAN single points at the full cutoff, on the fine mesh with a search for lower electronic states, and on the coarse mesh, in our DFT code, 10 runs (95 to 96 atoms): 33 to 77 s each on one H100.", "single points in PBEsol, RPBE, optB86b-vdW, in our DFT code, 4 runs (95 to 96 atoms): 8 to 33 s each on one H100.", "relaxations of a reference crystal or molecule in each functional, in our DFT code, 8 runs (1 to 8 atoms): 5 to 69 s each on 8 vCPUs (AMD EPYC).", "a search for forms and paths with the learned potential PET-OMat-S 1.0, which only proposes structures (95 atoms): 738 s on 8 vCPUs (Intel Xeon).", "a stretch of the search for the lowest path, which is many r²SCAN relaxations and elastic bands, in our DFT code (95 atoms): 205 s on one H100.", "a search for single sites' forms with the learned potential PET-OMat-S 1.0, which only proposes structures, 2 runs (95 to 96 atoms): 46 to 235 s each on 4 vCPUs (AMD EPYC).", "r²SCAN relaxations of one site, in our DFT code, 2 runs (95 to 96 atoms): 37 to 111 s each on 8 vCPUs (AMD EPYC, AMD EPYC 9755)."]}